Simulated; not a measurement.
{"film": "amorphous In–Ga–Zn oxide (In:Ga:Zn = 3:2:1)", "defect": "an oxygen vacancy", "method": "Plane-wave PAW DFT in VASP 6.6.1, with the potentials In_d, Ga_d_GW, Zn, O and H, at 450 eV, in a periodic amorphous cell of about 72 metal atoms, made self-consistent at the one k-point (¼, ¼, ¼). Each run begins with a rough one in PBEsol, which in a charged cell gives a BRMIX warning, as it starts from neutral atoms. Every run is a single point at a structure that r²SCAN relaxed in our DFT code, in a cell that a learned potential had quenched. A defect's structure is a minimum from a search about one site. It needn't be the lowest there, nor its charge the stable one. The cell has one defect for about 100 O, and a uniform background cancels any charge. Its O are matched to the perfect film's by the least movement, which also names any vacant site, and a distance from the defect is from the nearest of that site and its H. r²SCAN and LAK are meta-GGAs, and HSE06 is a screened hybrid. A shift is a core electron's binding energy, as XPS sees it, less its element's mean in the perfect cell. An initial-state shift has no hole, and is that of the depth of r²SCAN's 1s level, for the metals too. A shift with the hole comes from the cost in total energy of taking an electron from one atom's O 1s, In 3d, Ga 2p or Zn 2p shell and out of the cell, while the valence electrons relax, without spin, and the atoms and the other core electrons are held. That cost less the 1s level's depth is set against its mean over eight O, or two atoms of that metal, drawn at random from the perfect cell, and the difference is added to the initial-state shift. A defect's cell is aligned with the perfect one on the levels of the half of the atoms that lie furthest from the defect. The atoms described are any hydroxyl's O, the nearest metal to any H on metal and, where electrons are trapped, the nearby metal or pair of metals whose spheres gain most s electrons in r²SCAN. Beside an H, those must also match the metals that hold the electrons in our DFT code. If that leaves no O or no metal, the most changed one is added, which is that within 4 Å whose 1s level the defect moves most, up or down. In, Ga and Zn count as bonded to O within 2.65, 2.35 and 2.5 Å, and to H within 2.45, 2.2 and 2.25, and H to O within 1.3.", "film's_making": "The film is modelled by 8 cubic, periodic and stoichiometric cells of 174 atoms, with no surface and no hydrogen of their own. A learned potential cooled each from a melt, at 10 K/ps from 1,900 to 700 K, at no pressure. r²SCAN relaxed the cells to zero pressure, though a cube keeps a shear stress of about 1 GPa, and aged them: it put a vacancy (neutral, and +2) or a proton at each O, or a hydride beside each metal atom, relaxed, undid that and relaxed again, and kept any form that was over 0.04 eV lower with no O–O or metal–metal bond. A wider search can still find lower ones. A sputtered or ALD film isn't made so, and its structure may differ.", "known_errors": "An initial-state shift can have the wrong sign beside a defect: in our first 450 or so defects, r²SCAN's hole added 0.4 to 1.0 eV at a hydroxyl, and took 0.3 to 1.0 eV from a metal with trapped electrons, 0.2 ± 0.1 from a hydride's metal and 0.1 ± 0.2 from an O beside a vacancy. Beside a charged defect that was alone, with no free carriers, the shifts would be roughly 0.2 eV higher for each positive charge and lower for each negative one, which can be 100% of them, and that isn't added. The few drawn atoms leave the zero of the shifts with a hole unsure by about 0.04 eV, or 8% of a shift of 0.5 eV. In five defects' cells, a cutoff of 600 eV or four k-points moved r²SCAN's shifts by at most 0.01 eV, or 2% of their mean size. Between gases, such shifts were within about 5% of those of PySCF with all electrons, though each metal had only two or three gases. No larger cell was tried, and no second code has repeated a film.", "lab_check": "Against hydroxyls' measured O 1s shifts in eight crystalline hydroxides and oxyhydroxides, r²SCAN's were 14% (0.16 eV) off on average, mostly too small, which passes our bar of 25%. LAK's and HSE06's were 12% off. In amorphous InGaZnO₄, ZnGa₂O₄ and ZnAl₂O₄, seven separations of O 1s from a metal's line, less the same in that metal's own oxide, were 92% (0.23 eV) off in r²SCAN, which misses that bar, though the sources themselves scatter by 0.1 to 0.3 eV. The shifts of metal–metal bonds in GaSe and InSe had the right sign and were 33% too small, but are too few for a test. No shift at a vacancy or a hydride was checked.", "series": "XPS shifts: oxygen vacancies in amorphous In–Ga–Zn oxide (In:Ga:Zn = 3:2:1)", "cell": {"name": "cell 4, site 78", "atoms_with_no_defect": "In36 Ga24 Zn12 O102", "side_Å": 13.03, "film's_density_g/cm³": 6.15}, "charge": "0", "metals_about_the_vacant_site_in_the_perfect_film": "InGa2Zn", "atoms_within_4_Å_of_the_defect_or_described_below,_by_their_numbers_in_this_cell,_xyz_in_Å": "the vacant site: 0.00 0.00 0.00; In 27: 0.52 -0.39 -1.43; Ga 53: 1.30 0.48 0.88; O 83: 0.22 2.14 0.93; Ga 51: -0.81 2.44 -0.65; O 148: 0.56 1.75 -1.96; O 97: -1.37 -1.23 -1.98; O 125: -2.30 1.37 -0.50; O 72: 0.92 -0.03 2.64; O 134: 0.93 -2.62 -1.16; O 157: 2.57 -1.37 0.90; Zn 62: -0.48 -1.36 2.69; Ga 55: 1.44 -2.81 0.63; O 86: 2.95 1.39 0.44; Zn 64: -2.73 0.09 -1.87; O 76: 2.62 -0.44 -2.07; O 112: 0.10 -2.96 1.86; Ga 44: -0.79 -2.96 -1.79; O 77: -2.27 -0.79 2.66; Zn 66: -0.75 2.52 2.60; In 30: 2.73 2.19 -1.57", "about_this_form": ["This form is a minimum in r²SCAN, but not in HSE06. Relaxing it in HSE06 in our DFT code led to another structure, with a move of 0.6 Å. All values here, HSE06's included, are at r²SCAN's structure.", "In r²SCAN this form's highest filled level lies 0.3 to 0.7 eV under the conduction edge. "], "atoms": [{"line": "O 1s of atom 83", "is": "the most changed O within 4 Å", "neighbours_(and_how_many_O_each_metal_has)": "Ga at 1.91 Å (5 O), Zn at 1.97 Å (4 O), Ga at 1.98 Å (4 O), In at 2.23 Å (6 O)", "from_the_defect_Å": 2.34, "in_the_perfect_film": "Ga at 1.85 Å (5 O), Ga at 2.04 Å (5 O), Zn at 2.05 Å (5 O), In at 2.15 Å (6 O)", "moved_from_there_Å": 0.38, "initial-state_shift_in_r²SCAN_eV": 0.4, "of_which_the_change_from_the_perfect_film_eV": 0.33, "shift_with_the_hole_eV": {"r²SCAN": 0.31, "LAK": 0.27, "HSE06": 0.3}}, {"line": "In 3d of atom 27", "is": "a metal with a share of the trapped electrons", "neighbours": "O at 2.14, 2.19, 2.20 and 2.29 Å; nearest metal Ga at 2.58 Å", "from_the_defect_Å": 1.57, "in_the_perfect_film": "O at 2.12, 2.12, 2.14, 2.17, 2.22 and 2.23 Å; nearest metal Ga at 2.86 Å", "moved_from_there_Å": 0.56, "s_electrons_gained_in_r²SCAN": 0.14, "initial-state_shift_in_r²SCAN_eV": 0.12, "of_which_the_change_from_the_perfect_film_eV": 0.15, "shift_with_the_hole_eV": {"r²SCAN": -0.37, "LAK": -0.41, "HSE06": -0.44}}, {"line": "Ga 2p of atom 53", "is": "a metal with a share of the trapped electrons", "neighbours": "O at 1.87, 1.93, 1.98 and 2.24 Å; nearest metal In at 2.58 Å", "from_the_defect_Å": 1.64, "in_the_perfect_film": "O at 1.86, 1.87, 1.88, 2.04 and 2.05 Å; nearest metal Zn at 2.81 Å", "moved_from_there_Å": 0.32, "s_electrons_gained_in_r²SCAN": 0.1, "initial-state_shift_in_r²SCAN_eV": -0.05, "of_which_the_change_from_the_perfect_film_eV": -0.12, "shift_with_the_hole_eV": {"r²SCAN": -0.66, "LAK": -0.7, "HSE06": -0.73}}], "other_atoms_within_4_Å": {"columns": "the atom (and its neighbours), its distance from the defect in Å, its initial-state shift in r²SCAN, and the change in that from the perfect film, in eV", "rows": ["Ga 51 (5 O) 2.65 0.34 0.23", "O 148 (In3Ga) 2.69 0.39 -0.15", "O 97 (InGaZn) 2.71 -0.12 0.05", "O 125 (InGaZn) 2.72 -0.37 0.00", "O 72 (InGaZn, was InGaZn2) 2.80 0.26 -0.04", "O 134 (InGa2) 3.01 0.28 -0.02", "O 157 (In2Ga2) 3.05 0.22 -0.22", "Zn 62 (4 O) 3.06 0.13 0.18", "Ga 55 (4 O) 3.22 -0.31 -0.10", "O 86 (In2GaZn) 3.29 0.09 -0.31", "Zn 64 (4 O) 3.31 0.10 -0.11", "O 76 (In2Ga) 3.37 -0.31 -0.19", "O 112 (InGaZn) 3.50 -0.24 0.13", "Ga 44 (4 O) 3.55 -0.10 -0.01", "O 77 (In2Zn) 3.59 -0.17 0.04", "Zn 66 (4 O, was 5 O) 3.69 0.47 0.33", "In 30 (5 O) 3.83 0.56 -0.28"]}, "initial-state_shifts_in_r²SCAN_of_the_cell's_101_O": {"mean_change_from_the_perfect_film_of_the_11_within_4_Å_eV": -0.04, "greatest_eV": {"here": 0.74, "at_the_same_sites_in_the_perfect_film": 0.91}, "number_over_+0.8_eV": {"here": 0, "at_the_same_sites_in_the_perfect_film": 1}}, "mean_seconds_for_one_hole_on_16_vCPUs,_with_the_last_two_starting_from_r²SCAN's_orbitals": {"the start in PBEsol": 322, "r²SCAN": 469, "LAK": 601, "HSE06": 3457}, "run_times": ["r²SCAN ground state, with core levels and field gradients, in VASP, 2 runs (173 to 174 atoms): 548 to 564 s each on 16 vCPUs (AMD EPYC).", "single points with a core hole in r²SCAN, then LAK, then HSE06, in VASP, 3 runs (173 atoms): 4,148 to 5,855 s each on 16 vCPUs (AMD EPYC).", "LAK ground state, with core levels and field gradients, in VASP (173 atoms): 978 s on 16 vCPUs (AMD EPYC).", "HSE06 ground state, with core levels and field gradients, in VASP (173 atoms): 3,887 s on 16 vCPUs (AMD EPYC)."]}